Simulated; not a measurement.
{"formula": "RaLaCuO2(BO3)", "space_group": "P4bm", "property": "electric field gradients and quadrupole couplings", "method": {"name": "r²SCAN+U (U = 3 eV on Cu)", "program": "dft", "known_error": "In our tests on 74 crystals, none a known magnet or with a U, 83 quadrupole couplings lay typically 10% from the measured ones, but small ones can be far off, and in four salts with nearly degenerate d orbitals Fe's Mössbauer splittings were mostly 1.6 to 3 times too large."}, "notes": ["The gradients are for atoms at rest. Vzz is the tensor's principal value of largest size. A coupling is the size of eQVzz/h, for the isotope's tabulated quadrupole moment Q (Stone, IAEA, INDC(NDS)-0833, 2021). A site's number counts its element's sites in the structure's order.", "We haven't compared a gradient at Ra with measurement, so the known error doesn't cover it.", "The gradients are those of the magnetic state, whose order, uneven filling of the orbitals or slight distortion can give a site a gradient or an asymmetry that the structure's symmetry forbids. Where it makes a site's atoms differ, the largest is given. An NQR line leaves out the hyperfine field of that order, which would split it.", "The values leave out spin–orbit coupling.", "The remaining notes are on the crystal's structure and ground state.", "Nearly all the compounds of Ra from which the hull is built are copies of like elements' compounds, so a missing competing phase is likelier than usual.", "In our tests on ten oxides and oxychlorides of divalent Cu, the gap in r²SCAN with a U missed measured ones by 0.4 eV on average, and was from 1.0 too narrow to 0.4 too wide.", "r²SCAN+U can choose the wrong magnetic order, or give one to a crystal that really has none."], "caution": "Some of these results are doubtful; see the notes after them.", "structure": {"cell": {"a": 5.62, "c": 7.635}, "sites": [["Ra", "2a", 0, 0, 0], ["La", "2a", 0, 0, 0.4983], ["Cu", "2b", 0.5, 0, 0.2737], ["B", "2b", 0.5, 0, 0.7644], ["O", "2b", 0.5, 0, 0.946], ["O", "4c", 0.1524, 0.6524, 0.6774], ["O", "4c", 0.2526, 0.7526, 0.2926]], "relaxed_in": "r²SCAN+U (U = 3 eV on Cu)", "starting_structure": "a guess, made by putting other elements into another crystal's structure, with its cell estimated from like compounds, by learned potentials and a fit to DFT's volumes"}, "values": {"sites": {"Ra": {"Vzz_1e21_V_per_m2": 18.0, "asymmetry": 0.0}, "La": {"Vzz_1e21_V_per_m2": 1.69, "asymmetry": 0.0, "isotope": "139La", "quadrupole_coupling_size_MHz": 8.43, "highest_NQR_line_MHz": 1.81}, "Cu": {"Vzz_1e21_V_per_m2": -10.5, "asymmetry": 0.08, "Vzz_axis": "along c", "isotope": "63Cu", "quadrupole_coupling_size_MHz": 55.6, "highest_NQR_line_MHz": 27.8}, "B": {"Vzz_1e21_V_per_m2": 2.71, "asymmetry": 0.03, "isotope": "11B", "quadrupole_coupling_size_MHz": 2.66, "highest_NQR_line_MHz": 1.33}, "O1": {"Vzz_1e21_V_per_m2": -6.55, "asymmetry": 0.75, "isotope": "17O", "quadrupole_coupling_size_MHz": 4.06, "highest_NQR_line_MHz": 1.12}, "O2": {"Vzz_1e21_V_per_m2": -4.87, "asymmetry": 0.84, "isotope": "17O", "quadrupole_coupling_size_MHz": 3.01, "highest_NQR_line_MHz": 0.818}, "O3": {"Vzz_1e21_V_per_m2": 10.6, "asymmetry": 0.25, "isotope": "17O", "quadrupole_coupling_size_MHz": 6.57, "highest_NQR_line_MHz": 1.95}}}, "ground_state": {"method": "r²SCAN+U", "program": "dft", "energy_above_hull_meV_per_atom": 0, "magnetic_order": "antiferromagnetic"}, "notes_on_the_results": {"notes": ["By Löwdin's projections, Cu's d orbitals hold 9.34 electrons, and dxy + dx²−y² − (dxz + dyz)/2 − dz² is −0.56, with z along the axis of Vzz. These counts move charge from anions to cations, so they compare only between sites with like neighbours, and to about 0.03 electron. A positive imbalance makes Vzz more positive, but uneven p orbitals, which aren't counted, often outweigh it.", "Where the asymmetry is near 1, Vzz's sign and axis say little.", "The remaining notes are on the crystal's structure and ground state.", "The electrons with a U may settle in several states, and this is the lowest that a search found in this cell."]}, "run_times": {"this_property": ["r²SCAN+U single point with electric field gradients (18 atoms, 150 k-points, spin-polarised): 49 s on 16 vCPUs (Intel Xeon).", "r²SCAN+U single point (18 atoms, 150 k-points, spin-polarised): 79 s on 16 vCPUs (Intel Xeon).", "Together these used 34 vCPU-minutes."]}}